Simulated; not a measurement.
{"formula": "ZrSe3", "space_group": "P2_1/m", "property": "the electronic and static permittivities, Born charges and optical vibrations at Γ", "method": {"name": "the dielectric response, starting from the crystal as relaxed in revPBE", "program": "our DFT code", "run_in": "revPBE", "as_run": ["Our DFT code calculated the response to a field and the vibrations at Γ by perturbation theory in revPBE, for the relaxed crystal. The k-mesh may be coarse for the vibrations. It wasn't refined further, since a small error in their forces would change the static permittivity by under 4%."], "by_quantity": ["birefringence: revPBE, of the electrons alone, at long wavelengths; in size", "refractive index: revPBE, of the electrons alone, at long wavelengths"], "in_general": "Perturbation theory gives the electronic permittivity and, except in most magnets, the Born charges. Where it can't take the ground state's functional, another stands in. Harmonic vibrations give the ions' part. Against measurements, r²SCAN's electronic permittivity was typically 5% off (HSE06's 2%), at worst 31% high or 66% low, and the top frequency 3%. Across 120 crystals, r²SCAN's static permittivity was typically 4% off below 20, and 21% above. Our DFT code gives the electrons' response and force constants. A repeat uses VASP. Our own scripts take slopes where runs give only forces or Berry phases, impose symmetry and sum rules, find the modes, and apply Gonze and Lee's formulas.", "caveats": ["In our tests r²SCAN's ε∞ was 7% above measurement in GaAs, but 29% in Cu₂O, whose band edge has d states."]}, "notes": ["Our DFT code calculated the response to a field and the vibrations at Γ by perturbation theory in revPBE, for the relaxed crystal. The k-mesh may be coarse for the vibrations. It wasn't refined further, since a small error in their forces would change the static permittivity by under 4%."], "caution": "Some of these results are doubtful; see the notes after them.", "values": {"electronic_permittivity": 7.02, "static_permittivity": 10.0, "refractive_index": 2.65, "birefringence": 1.295, "lowest_optical_vibration_at_Γ_in_cm⁻¹": 35, "highest_vibration_at_Γ_without_the_longitudinal_shift_in_cm⁻¹": 290, "highest_vibration_at_Γ_with_the_longitudinal_shift_in_cm⁻¹": 293}, "structure": {"cell": {"a": 5.562, "b": 3.805, "c": 12.209, "beta": 90.3}, "sites": [["Zr", "2e", 0.2486, 0.25, 0.3784], ["Se", "2e", -0.0339, 0.25, 0.7561], ["Se", "2e", 0.5398, 0.25, 0.7561], ["Se", "2e", 0.7495, 0.25, 0.458]], "relaxed_in": "revPBE", "starting_structure": "a measured one from the Crystallography Open Database"}, "notes_on_the_results": {"notes": ["Electronic permittivity ε∞, with the ions held: 9.02 along b, and from 2.96 to 9.09 in the plane of a and c, with a mean of 7.02. Well below the gap and above the vibrations, the mean gives a refractive index of 2.650, and the birefringence is 1.295. Light that passes straight through the layers has indices of 3.003 and 3.014, which differ by 0.011. In revPBE, whose gaps are usually too narrow, the least direct gap is only 0.76 eV, so the index and the figures that follow from it may be too large. In our tests r²SCAN's ε∞ was 7% above measurement in GaAs, but 29% in Cu₂O, whose band edge has d states.", "Born charges in e, as means over directions: Zr +3.06 (principal values +0.83, +2.51 and +5.85), Se1 −0.67 (principal values −1.59, −0.41 and −0.01), Se2 −0.67 (principal values −1.59, −0.41 and −0.01), Se3 −1.73 (principal values −2.68, −2.02 and −0.48).", "Static permittivity, with the ions free and the cell held: 16.0 along b, and from 3.03 to 10.8 in the plane of a and c, with a mean of 9.97. For a field straight across the layers it is 3.03. Of the 2.95 that the ions add to the mean, 2.26 comes from the vibration at 171 cm⁻¹ (kinetic energy 72% Zr and 28% Se), 0.29 from that at 121 cm⁻¹ (99% Se) and 0.27 from that at 204 cm⁻¹ (65% Zr and 35% Se). The polar vibrations' mean frequency, weighted by what each adds and taken over inverse squares, is 163 cm⁻¹. That leaves out those under 118 cm⁻¹, which together add only 0.03.", "Optical vibrations at Γ, without the longitudinal shift, run from 35 to 290 cm⁻¹, and number 21. The lowest one's kinetic energy is 98% Se, and the highest one's 86% Se and 14% Zr. With the field that a long polar wave brings, the highest frequency in any direction is 293 cm⁻¹."], "on_the_method": {"caveats": ["In revPBE, whose gaps are usually too narrow, the least direct gap is only 0.76 eV, so the index and the figures that follow from it may be too large.", "Its layers, chains or molecules are all but unbound in this functional, so its volume probably depends on where the relaxation stopped."]}}, "run_times": {"this_calculation": ["Our DFT code, revPBE DFPT Γ-point phonons, permittivity and Born charges with their ground state (8 atoms, 140 k-points, 528-point k-mesh for the density and further k-points of its own for the field's response): 81 s on 16 vCPUs (AMD EPYC)."]}}